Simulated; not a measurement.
{"formula": "Zn3CrN4", "space_group": "Pmn2_1", "property": "infrared spectrum", "method": {"name": "r²SCAN, from the harmonic vibrations at Γ and the Born charges", "program": "dft", "known_error": "In our tests of r²SCAN on 200 measured infrared and Raman lines of 41 crystals, half of the frequencies were within 1.6% and nine in ten within 7%, soft ones worst, but no intensity was compared with a measurement."}, "notes": ["By symmetry, the optical modes are 10A2, seen in Raman spectra alone; and 13A1 + 9B1 + 13B2, seen in both Raman and infrared spectra.", "Only a few kinds of bond are examined in naming a mode's motion, so it may also stretch others.", "The lines are at their harmonic, transverse frequencies. Stability away from Γ wasn't calculated. Intensities are areas, averaged over directions and for a mole of the formula as it's written. A relative one has the largest as 100, and is null where symmetry forbids the line. Brackets give the direction of the field that is absorbed. Only the main shares of the kinetic energy are given.", "The remaining notes are on the crystal's structure and ground state.", "The gap in r²SCAN is typically 20 to 30% too narrow, by our tests."], "caution": "Some of these results are doubtful; see the notes after them.", "structure": {"cell": {"a": 6.318, "b": 5.481, "c": 5.21}, "sites": [["Zn", "2a", 0, 0.1594, 0], ["Zn", "4b", 0.248, 0.3296, 0.4973], ["Cr", "2a", 0, 0.8273, 0.5013], ["N", "2a", 0, 0.1265, 0.6131], ["N", "2a", 0, 0.8252, 0.1707], ["N", "4b", 0.2284, 0.6779, 0.6124]], "relaxed_in": "r²SCAN", "starting_structure": "a calculated one from the Alexandria database"}, "values": {"infrared_active_lines": 35, "strongest_line_cm-1": 737, "its_intensity_km_per_mol": 2783, "total_intensity_km_per_mol": 10133, "highest_polar_longitudinal_frequency_cm-1": 864, "lines": [{"frequency_cm-1": 108, "symmetry": "A2", "relative_intensity": null, "raman_active": true, "kinetic_energy": "Zn 90%"}, {"frequency_cm-1": 116, "symmetry": "A1 (∥ c)", "relative_intensity": 0, "raman_active": true, "kinetic_energy": "Zn 90%"}, {"frequency_cm-1": 121, "symmetry": "A2", "relative_intensity": null, "raman_active": true, "kinetic_energy": "Zn 79%"}, {"frequency_cm-1": 138, "symmetry": "B2 (∥ b)", "relative_intensity": 0, "raman_active": true, "kinetic_energy": "Zn 94%"}, {"frequency_cm-1": 139, "symmetry": "B1 (∥ a)", "relative_intensity": 0, "raman_active": true, "kinetic_energy": "Zn 92%"}, {"frequency_cm-1": 140, "symmetry": "A2", "relative_intensity": null, "raman_active": true, "kinetic_energy": "Zn 92%"}, {"frequency_cm-1": 160, "symmetry": "A1 (∥ c)", "relative_intensity": 0, "raman_active": true, "kinetic_energy": "Zn 80%"}, {"frequency_cm-1": 160, "symmetry": "B1 (∥ a)", "relative_intensity": 0, "raman_active": true, "kinetic_energy": "Zn 93%"}, {"frequency_cm-1": 172, "symmetry": "B2 (∥ b)", "relative_intensity": 0, "raman_active": true, "kinetic_energy": "Zn 72%, Cr 19%"}, {"frequency_cm-1": 175, "symmetry": "A2", "relative_intensity": null, "raman_active": true, "kinetic_energy": "Zn 97%"}, {"frequency_cm-1": 178, "symmetry": "B2 (∥ b)", "relative_intensity": 0, "raman_active": true, "kinetic_energy": "Zn 93%"}, {"frequency_cm-1": 179, "symmetry": "A1 (∥ c)", "relative_intensity": 0, "raman_active": true, "kinetic_energy": "Zn 93%"}, {"frequency_cm-1": 182, "symmetry": "B1 (∥ a)", "relative_intensity": 0, "raman_active": true, "kinetic_energy": "Zn 93%"}, {"frequency_cm-1": 194, "symmetry": "A1 (∥ c)", "relative_intensity": 0, "raman_active": true, "kinetic_energy": "Zn 95%"}, {"frequency_cm-1": 216, "symmetry": "B2 (∥ b)", "relative_intensity": 0, "raman_active": true, "kinetic_energy": "Zn 96%"}, {"frequency_cm-1": 259, "symmetry": "A1 (∥ c)", "relative_intensity": 23, "raman_active": true, "kinetic_energy": "Cr 40%, Zn 36%, N 24%", "motion": "shifts CrN₄ groups"}, {"frequency_cm-1": 265, "symmetry": "B1 (∥ a)", "relative_intensity": 21, "raman_active": true, "kinetic_energy": "Zn 40%, Cr 36%, N 23%"}, {"frequency_cm-1": 265, "symmetry": "B2 (∥ b)", "relative_intensity": 17, "raman_active": true, "kinetic_energy": "Cr 40%, Zn 37%, N 23%", "motion": "shifts CrN₄ groups"}, {"frequency_cm-1": 288, "symmetry": "A2", "relative_intensity": null, "raman_active": true, "kinetic_energy": "Cr 58%, N 24%, Zn 18%", "motion": "shifts CrN₄ groups"}, {"frequency_cm-1": 293, "symmetry": "A1 (∥ c)", "relative_intensity": 0, "raman_active": true, "kinetic_energy": "Cr 50%, Zn 26%, N 24%", "motion": "shifts CrN₄ groups"}, {"frequency_cm-1": 294, "symmetry": "B2 (∥ b)", "relative_intensity": 0, "raman_active": true, "kinetic_energy": "Cr 48%, Zn 29%, N 23%", "motion": "shifts CrN₄ groups"}, {"frequency_cm-1": 421, "symmetry": "A2", "relative_intensity": null, "raman_active": true, "kinetic_energy": "N 91%", "motion": "turns CrN₄ groups"}, {"frequency_cm-1": 427, "symmetry": "A1 (∥ c)", "relative_intensity": 0, "raman_active": true, "kinetic_energy": "N 93%", "motion": "turns CrN₄ groups"}, {"frequency_cm-1": 445, "symmetry": "A2", "relative_intensity": null, "raman_active": true, "kinetic_energy": "N 92%", "motion": "turns CrN₄ groups"}, {"frequency_cm-1": 446, "symmetry": "B2 (∥ b)", "relative_intensity": 0, "raman_active": true, "kinetic_energy": "N 94%", "motion": "turns CrN₄ groups"}, {"frequency_cm-1": 459, "symmetry": "B1 (∥ a)", "relative_intensity": 0, "raman_active": true, "kinetic_energy": "N 92%", "motion": "turns CrN₄ groups"}, {"frequency_cm-1": 485, "symmetry": "B1 (∥ a)", "relative_intensity": 0, "raman_active": true, "kinetic_energy": "N 96%", "motion": "turns CrN₄ groups"}, {"frequency_cm-1": 490, "symmetry": "B1 (∥ a)", "relative_intensity": 3, "raman_active": true, "kinetic_energy": "N 92%", "motion": "stretches Zn–N"}, {"frequency_cm-1": 493, "symmetry": "B2 (∥ b)", "relative_intensity": 6, "raman_active": true, "kinetic_energy": "N 88%", "motion": "bends CrN₄ groups"}, {"frequency_cm-1": 496, "symmetry": "A1 (∥ c)", "relative_intensity": 8, "raman_active": true, "kinetic_energy": "N 87%", "motion": "bends CrN₄ groups"}, {"frequency_cm-1": 513, "symmetry": "A2", "relative_intensity": null, "raman_active": true, "kinetic_energy": "N 95%", "motion": "bends CrN₄ groups"}, {"frequency_cm-1": 523, "symmetry": "A1 (∥ c)", "relative_intensity": 0, "raman_active": true, "kinetic_energy": "N 97%", "motion": "bends CrN₄ groups"}, {"frequency_cm-1": 525, "symmetry": "B2 (∥ b)", "relative_intensity": 12, "raman_active": true, "kinetic_energy": "N 93%", "motion": "bends CrN₄ groups"}, {"frequency_cm-1": 540, "symmetry": "A1 (∥ c)", "relative_intensity": 4, "raman_active": true, "kinetic_energy": "N 95%", "motion": "bends CrN₄ groups"}, {"frequency_cm-1": 543, "symmetry": "A2", "relative_intensity": null, "raman_active": true, "kinetic_energy": "N 95%", "motion": "bends CrN₄ groups"}, {"frequency_cm-1": 553, "symmetry": "B1 (∥ a)", "relative_intensity": 0, "raman_active": true, "kinetic_energy": "N 95%", "motion": "bends CrN₄ groups"}, {"frequency_cm-1": 556, "symmetry": "B2 (∥ b)", "relative_intensity": 1, "raman_active": true, "kinetic_energy": "N 94%", "motion": "bends CrN₄ groups"}, {"frequency_cm-1": 685, "symmetry": "B1 (∥ a)", "relative_intensity": 100, "raman_active": true, "kinetic_energy": "N 68%, Cr 32%", "motion": "stretches Cr–N antisymmetrically"}, {"frequency_cm-1": 722, "symmetry": "A1 (∥ c)", "relative_intensity": 0, "raman_active": true, "kinetic_energy": "N 70%, Cr 30%", "motion": "stretches Cr–N antisymmetrically"}, {"frequency_cm-1": 737, "symmetry": "A1 (∥ c)", "relative_intensity": 100, "raman_active": true, "kinetic_energy": "N 72%, Cr 28%", "motion": "stretches Cr–N antisymmetrically"}, {"frequency_cm-1": 747, "symmetry": "A2", "relative_intensity": null, "raman_active": true, "kinetic_energy": "N 73%, Cr 27%", "motion": "stretches Cr–N antisymmetrically"}, {"frequency_cm-1": 764, "symmetry": "B2 (∥ b)", "relative_intensity": 62, "raman_active": true, "kinetic_energy": "N 75%, Cr 25%", "motion": "stretches Cr–N antisymmetrically"}, {"frequency_cm-1": 777, "symmetry": "B2 (∥ b)", "relative_intensity": 0, "raman_active": true, "kinetic_energy": "N 74%, Cr 26%", "motion": "stretches Cr–N antisymmetrically"}, {"frequency_cm-1": 833, "symmetry": "B2 (∥ b)", "relative_intensity": 0, "raman_active": true, "kinetic_energy": "N 99%", "motion": "stretches Cr–N symmetrically"}, {"frequency_cm-1": 840, "symmetry": "A1 (∥ c)", "relative_intensity": 1, "raman_active": true, "kinetic_energy": "N 100%", "motion": "stretches Cr–N symmetrically"}]}, "ground_state": {"method": "r²SCAN", "program": "dft", "energy_above_hull_meV_per_atom": 0, "magnetic_order": "none"}, "notes_on_the_results": {"notes": ["The second strongest line, at 685 cm⁻¹, is 100% as strong as the strongest, so a small error could make them change places.", "The Born charges, as means over directions and each element's atoms, are 2.29 for Zn, 3.87 for Cr and −2.69 for N. A line's dipole needn't follow from the mean Born charges, since their principal values run from 1.42 to 2.89 for Zn and from −5.55 to −1.11 for N."]}, "run_times": {"this_property": ["r²SCAN DFPT Γ-point phonons, permittivity and Born charges with their ground state (16 atoms, 96 k-points, further k-points of its own for the field's response): 89 s on 16 vCPUs (Intel Xeon)."]}}